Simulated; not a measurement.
{"formula": "AgAu5Zn6", "space_group": "Cmmm", "property": "relaxed structure and formation energy", "method": {"name": "r²SCAN", "program": "dft", "known_error": "On alloys and other crystals with few anions or none in our tests, it missed measured formation enthalpies by 0.05 eV per atom and volumes by 1.5% on average. Its competing phases and elements may have used any of our builds. Put on one zero, their energies agreed within 0.13 meV per atom in nine of ten, but about one magnetic run in fifty ended in another state."}, "notes": ["The values with spin–orbit coupling rest on a further run, with no atom moved. All the others leave it out.", "The hull is built from a list of measured and predicted phases of these elements, in the same method. Most of those were relaxed by a learned potential and then loosely by DFT, which in a few left the potential's cell as it was.", "In our tests the cohesive energies of 22 transition metals missed by 0.4 eV per atom on average, and a compound carries its elements' errors in proportion.", "The states at the Fermi level are averaged over about 0.1 eV.", "A label such as Au1 counts that element's sites, in the structure's order.", "The formation energy is relative to fcc Ag, fcc Au and hcp Zn."], "structure": {"cell": {"a": 4.412, "b": 13.269, "c": 6.399}, "sites": [["Ag", "2a", 0, 0, 0], ["Au", "2d", 0, 0, 0.5], ["Au", "4i", 0, 0.3415, 0], ["Au", "4j", 0, 0.3312, 0.5], ["Zn", "4l", 0, 0.5, 0.26], ["Zn", "8n", 0, 0.1691, 0.246]], "relaxed_in": "r²SCAN", "before_relaxation": {"source": "a calculated one from the Alexandria database", "space_group": "C2/m", "cell": {"a": 4.443, "b": 13.445, "c": 6.519, "beta": 90.74}, "sites": [["Ag", "2a", 0, 0, 0], ["Au", "2c", 0, 0, 0.5], ["Au", "4g", 0, 0.3412, 0], ["Au", "4h", 0, 0.3317, 0.5], ["Zn", "4i", 0.4994, 0, 0.259], ["Zn", "8j", 0.0006, 0.1692, 0.2465]]}}, "values": {"formation_energy_eV_per_atom": -0.199, "energy_above_hull_meV_per_atom": 8, "cohesive_energy_eV_per_atom": 2.6, "band_gap_eV": 0.0, "states_at_fermi_level_per_eV_per_atom": 0.23, "unenhanced_sommerfeld_coefficient_mJ_per_K2_per_mol_of_atoms": 0.53, "density_g_per_cm3": 13.16, "volume_Å3_per_atom": 15.61, "magnetic_order": "none", "formation_energy_with_spin_orbit_eV_per_atom": -0.206, "band_gap_with_spin_orbit_eV": 0.0, "states_at_fermi_level_with_spin_orbit_per_eV_per_atom": 0.23, "dimensions_of_bonding": 3, "is_polar": false, "nearest_neighbours_Å": {"Au–Zn": 2.68, "Ag–Zn": 2.74}, "neighbours": {"Ag": "8 Zn (4 at 2.74 and 4 at 2.76 Å) and 6 Au (4 at 3.05 and 2 at 3.20 Å)", "Au1": "8 Zn (4 at 2.69 and 4 at 2.77 Å), 4 Au at 3.14 Å and 2 Ag at 3.20 Å", "Au2": "8 Zn (2 at 2.68, 4 at 2.71 and 2 at 2.78 Å) and 2 Ag at 3.05 Å", "Au3": "8 Zn (2 at 2.70, 2 at 2.72 and 4 at 2.74 Å) and 6 Au (2 at 3.08, 2 at 3.14 and 2 at 3.20 Å)", "Zn1": "6 Au (2 at 2.68, 2 at 2.69 and 2 at 2.72 Å), 2 Ag at 2.76 Å and 5 Zn (1 at 3.07 and 4 at 3.15 Å)", "Zn2": "7 Au at 2.70 to 2.78 Å, 1 Ag at 2.74 Å and 5 Zn (2 at 3.08 and 3 at 3.15 Å)"}, "lowest_mixture_of_other_formulas": [{"formula": "AuZn", "space_group": "P2_13", "share_of_atoms": 0.583, "formation_energy_eV_per_atom": -0.232, "structure_is_by_analogy": true}, {"formula": "AgAuZn", "space_group": "P6_3/mmc", "share_of_atoms": 0.25, "formation_energy_eV_per_atom": -0.169, "structure_is_by_analogy": true}, {"formula": "AuZn3", "space_group": "Pm-3n", "share_of_atoms": 0.167, "formation_energy_eV_per_atom": -0.18, "structure_is_from": "the Materials Project"}], "energy_above_that_mixture_meV_per_atom": 8}, "notes_on_the_results": {"notes": ["DFT reaches this structure both by itself and after a learned potential has taken the relaxation's first steps. No distortion of lower symmetry was looked for, except any that an order of spins or orbitals brings, so the crystal may be unstable against one.", "The crystal's relaxation began in space group C2/m with 12 atoms in the primitive cell, and ended within 0.03 Å of the higher symmetry of space group Cmmm.", "The AuZn in the mixture lies 10 meV per atom below a measured form, which is in space group Pm-3m (COD 1510322).", "Another structure of this formula, one from Alexandria in space group Immm, lies 1 meV per atom above the crystal, which counts as a tie, and has nearly the same volume.", "No lower state came from starting with parallel spins."]}, "run_times": {"relaxation_and_ground_state": ["The learned potential PET-MAD, first guess at the structure, which DFT may not use (12 atoms): 14 s on 4 vCPUs (Intel Xeon).", "r²SCAN single point, 6 runs (12 atoms): from 12 s (162 k-points, light settings) to 28 s (480 k-points) on 4 vCPUs (AMD EPYC), summing to 1.8 min.", "r²SCAN relaxation, 3 runs (12 atoms): from 9 s (72 k-points, 4 steps) to 54 s (480 k-points, 8 steps) on 16 vCPUs, summing to 83 s.", "r²SCAN single point with band energies (12 atoms, 216 k-points, bands at 214 k-points): 17 s on 16 vCPUs (AMD EPYC).", "r²SCAN single point with density of states (12 atoms, 135 k-points, 1,080-point k-mesh for the density of states): 13 s on 16 vCPUs (AMD EPYC).", "r²SCAN+SOC single point with density of states (12 atoms, 135 k-points, 1,080-point k-mesh for the density of states): 50 s on 16 vCPUs (AMD EPYC).", "Together these used 52 vCPU-minutes."]}}